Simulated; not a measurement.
{"material": "amorphous SiO₂/largely crystalline HfO₂ with an oxide layer of 75% B and 25% La", "family": "dipole layers between amorphous silica and largely crystalline hafnia", "design": {"dopant": "B", "codopant": "La", "share": 25}, "added_cations_1e14_per_cm2": {"B": 5.44, "La": 1.81}, "method": "Learned potentials made this structure. NEP89 quenched the two films, and PET-MAD relaxed them, and then, with every mass set to 25 u, melted the middle of the stack at 5000 K, held it at 3200 K for 4.5 ps, cooled it to 1400 K in 9 ps and then to 100 K, and relaxed it. r²SCAN at 500 eV (PAW, Γ point, dipole correction) then relaxed it for up to 12 steps, towards 0.12 eV/Å. Atoms tagged 0 stayed where the potentials put them, and those tagged 2 moved as one body. The undoped stacks' and crystalline oxides' values were calculated beforehand in the DFT code, with the same PAW files. A threshold shift is the vacuum step of a blank, which is the same stack with a layer of HfO₂, less this stack's.", "check_against_measurements": "This method missed its check: for six elements, differences between mean shifts were 0.32 V off, where 0.25 was allowed and predicting no change gives 0.44. That supports a large change's direction, and not its size. The other quantities are unchecked.", "limits": "There is no silicon channel, gate metal or fixed charge, and the layer was put at the interface by hand. The potentials have no explicit long-range electrostatics. PET-MAD's energies favour large dipoles more than r²SCAN's do, so it probably exaggerates differences between layers. The slab's free faces can set its gap. The melt's height is fixed by an assumed volume for each oxide, which the added thickness mostly repeats.", "note": "This is one small glass. Its step scatters from glass to glass by 0.6 to 1.2 V, depending on the layer, so only the mean of many is a prediction. A state's shares are as the DFT code divides it among the atoms, and another division would give other shares.", "zero_of_the_shifts": "The blank only adds HfO₂ to HfO₂, which should shift nothing, yet its vacuum step lies 0.26 ± 0.05 V from that of the stack with no layer, for an unknown cause. So the zero of these shifts is unsure by about that much, and those from the blank were mostly more negative than the measured ones.", "threshold_shift_of_all_cells_V": {"mean": -0.348, "standard_error": 0.078, "cells": 126, "mean_from_the_stack_with_no_layer": -0.085}, "r2SCAN": {"vacuum_step_hafnia_less_silica_eV": 0.341, "slab_gap_eV": 3.694, "highest_filled_state_shares": {"O": 0.95, "Si": 0.0, "Hf": 0.04, "La": 0.0, "B": 0.0}, "lowest_empty_state_shares": {"O": 0.65, "Si": 0.33, "Hf": 0.0, "La": 0.01, "B": 0.01}, "threshold_shift_V": -1.834, "largest_force_left_eV_per_angstrom": 0.069, "dopants": {"B": {"effective_coordination_number": 2.97, "oxygen_bond_angstrom": 1.372, "share_of_its_oxygens_on_Si": 0.44, "share_of_its_oxygens_on_Hf": 0.5}, "La": {"effective_coordination_number": 5.08, "oxygen_bond_angstrom": 2.398, "share_of_its_oxygens_on_Si": 0.33, "share_of_its_oxygens_on_Hf": 0.67}}, "Si_O_Si_bridges": 42, "oxygens_on_one_Si": 12, "O_O_bonds": 0}, "HSE06_on_that_structure": {"vacuum_step_hafnia_less_silica_eV": 0.31, "slab_gap_eV": 4.644}, "structure_from_the_learned_potentials": {"cell_angstrom": [10.5, 10.5, 29.0], "elements": "O Si Si O O Si Si O O Si O O Si O O O O O Si O O O O O O O O O Si O O Si O O O Si Si O O O Si O O O Si O O Si O O Si Si Si O Si O O O O Si O O Si Si Si O Si Si O O O O Hf Hf O Hf Hf O O O Hf Hf O O O O O O O O O O Hf O O O Hf Hf Hf O O O O O O Hf O Hf O O O O O O O O O Hf Hf Hf O O O Hf O O O Hf O O Hf Hf Hf O O Hf O O Hf O O Hf O Hf La O O O O B O B B O La O B O O O B B O O", "tags": "10001011111010010011000010101010111011110000100001011100011010100010011012111211221212221212222112122111222112121122222121111112121121222211112211111111111111111111", "positions_angstrom": [[10.249, 9.894, 10.549], [2.773, 7.508, 6.193], [5.548, 6.995, 6.997], [3.584, 1.217, 7.938], [2.727, 1.898, 10.565], [3.217, 6.475, 8.703], [0.028, 6.491, 10.208], [2.432, 1.358, 13.167], [3.713, 10.056, 9.968], [4.006, 8.63, 10.759], [8.546, 2.317, 9.42], [2.497, 7.604, 7.792], [3.094, 1.038, 14.609], [8.548, 8.969, 6.035], [0.393, 4.509, 6.772], [3.371, 7.624, 15.048], [6.854, 7.806, 7.509], [10.115, 5.268, 9.134], [3.784, 1.143, 9.56], [5.21, 5.313, 13.227], [9.142, 8.653, 8.605], [6.147, 5.694, 6.235], [2.276, 0.732, 5.806], [8.913, 0.657, 7.572], [0.834, 3.098, 11.874], [10.33, 0.14, 5.428], [0.625, 7.545, 15.072], [8.212, 4.478, 7.479], [9.555, 8.814, 11.656], [4.796, 1.503, 5.655], [9.395, 7.254, 11.126], [2.027, 4.667, 6.725], [3.348, 7.252, 10.166], [8.014, 9.253, 11.92], [5.15, 2.039, 9.816], [0.05, 9.358, 9.026], [5.532, 3.627, 9.659], [4.558, 1.752, 14.901], [5.647, 8.665, 10.875], [3.351, 8.657, 12.263], [6.69, 4.342, 6.936], [7.545, 0.778, 5.312], [4.416, 7.71, 6.041], [2.776, 3.269, 6.316], [6.742, 9.86, 11.115], [5.593, 3.934, 8.078], [2.401, 5.958, 5.757], [9.656, 5.201, 7.587], [9.346, 6.672, 6.976], [5.994, 0.491, 12.043], [8.824, 0.057, 6.04], [2.324, 2.506, 12.027], [3.822, 8.563, 13.788], [0.74, 7.799, 9.534], [1.202, 10.078, 6.133], [2.55, 5.073, 8.213], [4.798, 6.534, 8.357], [5.421, 8.369, 13.979], [4.532, 4.477, 10.615], [6.364, 1.635, 6.069], [6.952, 4.039, 10.326], [6.475, 1.238, 7.651], [8.215, 3.145, 10.784], [3.366, 1.736, 6.422], [7.773, 1.135, 8.634], [0.888, 9.844, 7.723], [4.702, 4.183, 12.236], [8.456, 7.984, 7.301], [6.737, 3.186, 5.824], [3.197, 3.729, 12.669], [7.282, 0.034, 9.736], [1.851, 8.677, 5.54], [1.859, 1.884, 17.79], [4.5, 2.281, 23.263], [6.239, 10.052, 20.033], [9.574, 7.344, 16.724], [0.91, 8.74, 19.424], [2.749, 1.132, 23.687], [8.107, 7.061, 18.075], [5.006, 10.092, 17.841], [2.747, 10.198, 22.159], [6.252, 10.197, 22.158], [8.818, 1.718, 18.962], [4.499, 3.534, 21.681], [6.401, 4.85, 19.986], [6.252, 8.824, 23.628], [9.75, 8.823, 23.639], [8.01, 8.786, 21.676], [6.03, 10.426, 15.54], [2.747, 6.385, 23.688], [6.015, 7.548, 19.484], [4.5, 0.809, 21.872], [9.747, 4.943, 22.164], [7.999, 6.062, 21.868], [6.25, 1.132, 23.686], [4.867, 4.714, 17.887], [8.019, 8.526, 19.551], [4.499, 7.531, 23.259], [4.52, 3.595, 19.522], [0.991, 8.785, 21.676], [8.002, 3.536, 21.679], [9.814, 7.653, 19.825], [6.074, 7.116, 16.364], [1.044, 3.533, 18.129], [0.998, 0.812, 21.87], [2.746, 4.944, 22.166], [4.498, 6.059, 21.873], [8.029, 3.554, 19.531], [9.668, 4.703, 20.006], [6.251, 3.573, 23.634], [0.377, 6.006, 17.388], [8.001, 0.812, 21.867], [7.956, 9.766, 17.987], [2.821, 4.666, 20.029], [0.998, 3.534, 21.683], [2.745, 8.824, 23.627], [6.249, 6.384, 23.686], [8.001, 2.279, 23.261], [6.249, 4.945, 22.163], [6.326, 6.074, 18.203], [4.5, 8.784, 21.676], [3.566, 2.106, 18.668], [9.58, 10.168, 20.026], [5.002, 8.762, 16.157], [2.719, 9.777, 19.975], [8.72, 5.655, 15.758], [7.758, 4.452, 17.652], [8.001, 7.531, 23.259], [3.424, 9.956, 14.622], [9.745, 3.571, 23.637], [6.638, 0.723, 18.285], [2.097, 7.103, 16.708], [0.996, 7.532, 23.26], [1.945, 7.064, 19.093], [9.746, 6.38, 23.688], [9.75, 10.193, 22.161], [9.749, 1.128, 23.688], [0.997, 6.06, 21.872], [4.474, 8.953, 19.442], [6.303, 2.366, 19.457], [0.5, 0.669, 18.578], [0.974, 5.22, 19.189], [2.749, 3.574, 23.639], [0.998, 2.278, 23.265], [4.421, 4.209, 15.61], [10.405, 8.734, 13.037], [3.755, 8.03, 17.631], [7.74, 2.074, 11.905], [0.812, 5.449, 11.243], [0.199, 4.24, 11.497], [5.558, 2.798, 12.466], [5.616, 1.188, 15.71], [9.769, 0.739, 19.16], [2.727, 5.326, 16.345], [7.035, 6.636, 14.143], [2.181, 1.532, 15.836], [7.813, 4.784, 16.272], [6.739, 4.544, 15.473], [9.326, 4.136, 11.376], [8.898, 8.126, 14.83], [6.412, 1.791, 12.157], [10.179, 8.141, 14.29], [0.556, 8.623, 17.425], [6.082, 1.978, 16.701]]}, "structure_after_r2SCAN": {"cell_angstrom": [10.5, 10.5, 29.0], "elements": "O Si Si O O Si Si O O Si O O Si O O O O O Si O O O O O O O O O Si O O Si O O O Si Si O O O Si O O O Si O O Si O O Si Si Si O Si O O O O Si O O Si Si Si O Si Si O O O O Hf Hf O Hf Hf O O O Hf Hf O O O O O O O O O O Hf O O O Hf Hf Hf O O O O O O Hf O Hf O O O O O O O O O Hf Hf Hf O O O Hf O O O Hf O O Hf Hf Hf O O Hf O O Hf O O Hf O Hf La O O O O B O B B O La O B O O O B B O O", "tags": "10001011111010010011000010101010111011110000100001011100011010100010011012111211221212221212222112122111222112121122222121111112121121222211112211111111111111111111", "positions_angstrom": [[10.2, 9.956, 10.495], [2.773, 7.508, 6.193], [5.548, 6.995, 6.997], [3.584, 1.217, 7.938], [2.644, 1.936, 10.444], [3.217, 6.475, 8.703], [-0.025, 6.525, 10.211], [2.241, 1.336, 12.988], [3.666, 10.073, 9.904], [3.932, 8.664, 10.721], [8.499, 2.338, 9.433], [2.497, 7.604, 7.792], [2.89, 1.12, 14.457], [8.548, 8.969, 6.035], [0.393, 4.509, 6.772], [3.214, 7.666, 14.875], [6.854, 7.806, 7.509], [10.115, 5.268, 9.134], [3.756, 1.159, 9.545], [5.001, 5.416, 13.076], [9.142, 8.653, 8.605], [6.147, 5.694, 6.235], [2.276, 0.732, 5.806], [8.913, 0.657, 7.572], [0.705, 3.104, 11.697], [10.33, 0.14, 5.428], [0.486, 7.586, 14.915], [8.212, 4.478, 7.479], [9.475, 8.876, 11.584], [4.796, 1.503, 5.655], [9.298, 7.316, 11.042], [2.027, 4.667, 6.725], [3.327, 7.254, 10.152], [7.939, 9.304, 11.885], [5.122, 2.042, 9.806], [0.05, 9.358, 9.026], [5.479, 3.633, 9.648], [4.343, 1.854, 14.657], [5.572, 8.702, 10.852], [3.16, 8.757, 12.151], [6.69, 4.342, 6.936], [7.545, 0.778, 5.312], [4.416, 7.71, 6.041], [2.776, 3.269, 6.316], [6.657, 9.907, 11.1], [5.593, 3.934, 8.078], [2.401, 5.958, 5.757], [9.656, 5.201, 7.587], [9.346, 6.672, 6.976], [5.894, 0.552, 11.99], [8.824, 0.057, 6.04], [2.188, 2.516, 11.896], [3.63, 8.652, 13.675], [0.734, 7.816, 9.545], [1.202, 10.078, 6.133], [2.55, 5.073, 8.213], [4.798, 6.534, 8.357], [5.238, 8.551, 13.806], [4.421, 4.493, 10.514], [6.364, 1.635, 6.069], [6.884, 4.076, 10.316], [6.475, 1.238, 7.651], [8.136, 3.179, 10.791], [3.366, 1.736, 6.422], [7.773, 1.135, 8.634], [0.888, 9.844, 7.723], [4.545, 4.23, 12.145], [8.456, 7.984, 7.301], [6.737, 3.186, 5.824], [3.047, 3.733, 12.552], [7.243, 0.044, 9.72], [1.851, 8.677, 5.54], [1.587, 2.09, 17.562], [4.251, 2.532, 23.012], [5.997, 10.297, 19.781], [9.377, 7.497, 16.568], [0.683, 8.971, 19.179], [2.5, 1.383, 23.437], [7.895, 7.231, 17.895], [4.756, 10.328, 17.604], [2.498, 10.449, 21.909], [6.003, 10.448, 21.908], [8.557, 1.92, 18.682], [4.251, 3.785, 21.431], [6.164, 5.079, 19.752], [6.003, 9.075, 23.378], [9.501, 9.074, 23.389], [7.762, 9.037, 21.426], [5.887, 10.62, 15.349], [2.499, 6.636, 23.438], [5.793, 7.787, 19.264], [4.251, 1.06, 21.622], [9.498, 5.194, 21.914], [7.75, 6.313, 21.618], [6.002, 1.383, 23.436], [4.673, 4.92, 17.656], [7.783, 8.746, 19.326], [4.25, 7.782, 23.009], [4.285, 3.815, 19.29], [0.743, 9.036, 21.426], [7.753, 3.787, 21.429], [9.587, 7.89, 19.577], [5.925, 7.328, 16.15], [0.746, 3.7, 17.965], [0.75, 1.064, 21.62], [2.497, 5.196, 21.916], [4.249, 6.31, 21.623], [7.789, 3.756, 19.307], [9.407, 4.927, 19.774], [6.002, 3.824, 23.384], [0.159, 6.166, 17.218], [7.753, 1.063, 21.617], [7.706, 9.956, 17.743], [2.596, 4.895, 19.78], [0.75, 3.785, 21.433], [2.496, 9.076, 23.377], [6.0, 6.635, 23.436], [7.753, 2.53, 23.011], [6.0, 5.196, 21.913], [6.106, 6.3, 18.002], [4.252, 9.035, 21.426], [3.314, 2.372, 18.377], [9.316, 10.4, 19.78], [4.846, 8.966, 15.988], [2.482, 10.024, 19.708], [8.522, 5.812, 15.561], [7.525, 4.636, 17.441], [7.752, 7.782, 23.009], [3.218, 10.032, 14.553], [9.496, 3.822, 23.387], [6.41, 0.946, 18.044], [1.918, 7.224, 16.542], [0.747, 7.783, 23.01], [1.715, 7.282, 18.87], [9.497, 6.631, 23.438], [9.501, 10.444, 21.911], [9.5, 1.379, 23.438], [0.748, 6.311, 21.622], [4.24, 9.182, 19.213], [6.053, 2.584, 19.213], [0.231, 0.841, 18.296], [0.735, 5.412, 19.008], [2.5, 3.825, 23.388], [0.75, 2.529, 23.015], [4.204, 4.304, 15.478], [10.369, 8.818, 12.917], [3.595, 8.187, 17.433], [7.643, 2.127, 11.914], [0.715, 5.503, 11.282], [0.09, 4.286, 11.459], [5.449, 2.876, 12.379], [5.422, 1.366, 15.482], [9.501, 0.94, 18.884], [2.495, 5.42, 16.232], [6.843, 6.774, 13.986], [1.963, 1.721, 15.616], [7.594, 4.957, 16.076], [6.532, 4.725, 15.252], [9.215, 4.208, 11.374], [8.777, 8.252, 14.636], [6.304, 1.855, 12.122], [10.071, 8.22, 14.15], [0.351, 8.803, 17.178], [5.834, 2.212, 16.448]]}, "run_times": ["melt and quench of 2 cells with the learned potential PET-MAD, 64 runs (164 atoms): 2,804 to 8,060 s each on 4 vCPUs (AMD EPYC, Intel Xeon).", "r²SCAN relaxation, 128 runs (164 atoms): 140 to 1,223 s each on 16 vCPUs (AMD EPYC, Intel Xeon).", "HSE06 single point, 4 runs (164 atoms): 433 to 554 s each on 16 vCPUs (AMD EPYC)."]}